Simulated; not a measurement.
{"formula": "KTl", "space_group": "Cmce", "property": "band gap under pressure", "method": {"name": "r²SCAN, from cells of slightly less and more volume with the shape and atoms relaxed, at 0 K", "program": "dft", "known_error": "In our tests of r²SCAN on nine mostly stiff crystals without moments, the gap's dE/d ln V was on average 1.0 eV from the measured one and its dE/dP 7 meV per GPa, though a soft crystal's error per GPa can be many times that."}, "notes": ["The slopes leave out spin–orbit coupling, which can change them."], "caution": "The crystal's structure or ground state is in some doubt; see the notes after the results.", "values": {"gap_slope_with_pressure_meV_per_GPa": -110, "gap_slope_with_log_volume_eV": 1.29, "least_direct_gap_slope_with_log_volume_eV": 1.21, "hydrostatic_bulk_modulus_GPa": 11.7}, "structure": {"cell": {"a": 15.641, "b": 15.349, "c": 8.014}, "sites": [["K", "8d", 0.1806, 0, 0], ["K", "8e", 0.25, 0.2243, 0.25], ["K", "8f", 0, 0.1993, 0.9259], ["Tl", "8f", 0, 0.0366, 0.28], ["Tl", "16g", 0.1133, 0.107, 0.5623]], "relaxed_in": "r²SCAN", "starting_structure": "a calculated one from the Materials Project"}, "ground_state": {"method": "r²SCAN", "program": "dft", "energy_above_hull_meV_per_atom": 0, "band_gap_eV": 0.33, "band_gap_with_spin_orbit_eV": 0.23, "magnetic_order": "none"}, "notes_on_the_results": {"notes": ["With 1% less and more volume (steps of 0.01 in ln V), and the shape and atoms relaxed, the pressure changes by +0.12 and −0.11 GPa, which is a bulk modulus of 11.7 GPa. Each 1% of volume changes a by 0.36%, b by 0.38% and c by 0.25%.", "The r²SCAN gap changes by −12 meV when squeezed and by +14 meV when stretched, so dE/d ln V is 1.29 eV and dE/dP is −109.7 meV per GPa.", "The least direct gap changes by −11 meV when squeezed and by +13 meV when stretched, so its dE/d ln V is 1.21 eV and its dE/dP is −103.6 meV per GPa.", "The remaining notes are on the crystal's structure and ground state.", "The ground state's band edges weren't searched for again with spin–orbit coupling, so its gap with that may be too wide.", "In r²SCAN, a gap as narrow as this crystal's is often half the real one, or less."]}, "run_times": {"this_property": ["r²SCAN relaxation in a fixed cell, 6 runs (24 atoms, 48 k-points): from 24 s (1 step) to 59 s (4 steps) on 16 vCPUs (Intel Xeon), summing to 4.4 min.", "r²SCAN single point with band energies, 3 runs (24 atoms, 24 k-points, bands at 29 k-points): 16 to 37 s each on 16 vCPUs, summing to 72 s.", "Together these used 90 vCPU-minutes."]}}